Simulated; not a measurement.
{"formula": "FeSO4·H2O", "space_group": "C2/c", "property": "relaxed structure and ground state", "method": {"name": "rev-vdW-DF2", "program": "VASP 6.6.1", "in_general": "The crystal is relaxed with density functional theory in VASP, a plane-wave PAW code, using rev-vdW-DF2, a nonlocal van der Waals functional, with spin. DFT starts from a learned potential's guess (PET-MAD or PET-OMat) where that lies near the starting structure, and from the starting structure too where the guess goes far. A few collinear magnetic orders are tried wherever a moment survives, and the relaxation keeps the starting symmetry unless such an order lowers it. All this is at 0 K, for perfectly ordered crystals, without zero-point energy, spin–orbit coupling or a Hubbard U. VASP gives the energies, forces and stresses, and our own optimiser moves the atoms and the cell, with the stress corrected for the finite cutoff.", "caveats": ["This functional's exchange is a GGA's, which makes a magnetic insulator's gap far too narrow, or closes it. In our test rev-vdW-DF2 gave NiCl₂ 1.0 eV, where HSE06 gave 4.2."]}, "notes": ["This functional's exchange is a GGA's, which makes a magnetic insulator's gap far too narrow, or closes it. In our test rev-vdW-DF2 gave NiCl₂ 1.0 eV, where HSE06 gave 4.2."], "values": {"volume_Å3_per_atom": 10.14, "density_g_per_cm3": 3.09, "formation_energy_eV_per_atom": -1.221, "band_gap_eV": 0.37, "least_direct_gap_eV": 0.37, "magnetic_order": "antiferromagnetic", "net_spin_moment_μB_per_formula_unit": 0.0, "largest_atomic_spin_moment_μB": 3.33}, "structure": {"cell": {"a": 6.976, "b": 7.672, "c": 7.595, "beta": 116.15}, "sites": [["Fe", "4c", 0.25, 0.25, 0], ["H", "8f", 0.0877, 0.0326, 0.7067], ["S", "4e", 0, 0.4098, 0.25], ["O", "4e", 0, 0.8921, 0.25], ["O", "8f", 0.0124, 0.3007, 0.0944], ["O", "8f", 0.1949, 0.4741, 0.8376]], "relaxed_in": "rev-vdW-DF2", "starting_structure": "a measured one from the Crystallography Open Database", "before_relaxation": {"space_group": "C2/c", "cell": {"a": 7.116, "b": 7.518, "c": 7.599, "beta": 116.31}, "sites": [["Fe", "4c", 0.25, 0.25, 0], ["H", "8f", 0.0475, 0.0166, 0.6871], ["S", "4e", 0, 0.3962, 0.25], ["O", "4e", 0, 0.8989, 0.25], ["O", "8f", 0.0289, 0.2839, 0.1058], ["O", "8f", 0.1868, 0.4918, 0.8499]]}}, "measured": ["Measured at 298 K: a = 7.116 Å, b = 7.518 Å, c = 7.599 Å and β = 116.31° (Kaduk, Acta Crystallographica B, 2002; COD 2103101). The relaxed volume is 0.1% larger. In the measured cell, the relaxed fractional coordinates put every atom but H within 0.19 Å of its measured place, and every H within 0.29 Å. A measured place of H is often rough, above all where it was found with X-rays, which hardly see H and put it too near the atom that it is bonded to."], "notes_on_the_results": {"notes": ["Relaxed FeSO₄·H₂O: space group C2/c, 18 atoms in the primitive cell, 10.14 Å³ per atom, 3.09 g/cm³", "Neighbours: Fe has 6 O (2 at 2.05, 2 at 2.11 and 2 at 2.22 Å) [FeO₆ octahedron, angles 85 to 95°]. H has 1 O at 1.00 Å, and faces 1 O at 1.75 Å (O–H···O 157°). S has 4 O (2 at 1.48 and 2 at 1.51 Å). O1 has 2 H at 1.00 Å (109° apart) and 2 Fe at 2.22 Å (Fe–O–Fe 121°). O2 has 1 S at 1.48 Å and 1 Fe at 2.11 Å (S–O–Fe 135°). O3 has 1 S at 1.51 Å and 1 Fe at 2.05 Å (S–O–Fe 131°). The shortest Fe–Fe distance is 3.86 Å.", "DFT ends in this structure both from the starting structure and from a learned potential's guess.", "Formation energy: −1.221 eV per atom, from ferromagnetic bcc Fe (space group Im-3m), H₂ molecules, orthorhombic S₈ (space group Fddd) and O₂ molecules.", "Magnetism: antiferromagnetic, with no net moment. Spins are opposed in all of the Fe–Fe pairs at 3.86 Å and in all at 5.18 Å. The spins form alternating (100) layers, 3.1 Å apart. The moments within atomic spheres, whose radii are about 0.4 of each atom's shortest bond and so grow with it, are Fe ±3.33, O3 ±0.03 μB.", "This is the lowest state found from ten collinear starts. On the structure relaxed from parallel spins, rougher runs with fewer k-points give the states these energies in meV per Fe, by the share of Fe–Fe pairs that are opposed: this order (all at 3.86 Å and all at 5.18 Å), −22; all at 3.86 Å and half at 5.18 Å, −17.3; all at 3.86 Å and none at 5.18 Å, −15.1; half at 3.86 Å and all at 5.18 Å, −9.8; parallel, 0. With the full k-points, and relaxed only where that promised a gain, this state lies 26 meV per Fe below parallel spins. Relaxing this order promised next to no gain, so its structure is the one to which the parallel start relaxed. The list leaves out further states, from −7.3 up.", "Band gap (rev-vdW-DF2): 0.37 eV, direct. That is in the zone of the magnetic cell, which is twice as large as the crystal's primitive cell and folds its bands."]}, "run_times": {"this_calculation": ["VASP, rev-vdW-DF2 single point, 17 runs: from 37 s (18 atoms, 48 k-points, light settings) to 11 min (18 atoms, 128 k-points, spin-polarised) on 32 vCPUs, summing to 88 min.", "The learned potential PET-OMat, finite-difference Hessian to precondition DFT's relaxation, 2 runs (18 atoms): 16 s each on 4 vCPUs (AMD EPYC).", "VASP, rev-vdW-DF2 relaxation, 2 runs (18 atoms, spin-polarised): 13 min (32 k-points, 8 steps) and 21 min (63 k-points, 5 steps) on 32 vCPUs (AMD EPYC).", "VASP, rev-vdW-DF2 single point with band energies (36 atoms, 64 k-points, bands at 149 k-points, spin-polarised): 39 min on 32 vCPUs (Intel Xeon).", "Together these used 86 vCPU-hours."]}}